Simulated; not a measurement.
{"formula": "La3Ga", "space_group": "P2_1/m", "property": "Bader charges", "method": {"name": "r²SCAN, with Bader's analysis of the density", "program": "our DFT code", "known_error": "In our tests on over 100 crystals, our DFT code's and VASP's mean charges of an element differed by 0.01 e in the median, and by about 0.3 e at most, in perchlorates, where our DFT code's match a calculation with all the electrons."}, "notes": ["Sites are numbered by element in the order of the structure's list, and are given only where an element's atoms differ by 0.05 e or more.", "A Bader charge is not an oxidation state: in a salt it's usually smaller, and in an alloy it also counts how the atoms share the space.", "Our own script averages the atoms' charges, and gives any maximum of the density on a bond between two like atoms of a non-metal or metalloid to those atoms.", "Electrons between the atoms, as in an electride, count as an atom's unless the density has a maximum there."], "values": {"mean_charges_e": {"La": 0.54, "Ga": -1.63}, "charges_of_unlike_sites_e": {"La1": 0.65, "La2": 0.25, "La3": 0.73}, "mean_basin_volumes_Å3": {"La": 29.9, "Ga": 33.1}}, "structure": {"cell": {"a": 6.805, "b": 5.056, "c": 7.179, "beta": 95.76}, "sites": [["La", "2e", 0.099, 0.25, 0.2922], ["La", "2e", 0.6186, 0.25, 0.4157], ["La", "2e", 0.6971, 0.25, 0.9558], ["Ga", "2e", 0.1852, 0.25, 0.78]], "relaxed_in": "r²SCAN", "starting_structure": "a calculated one from the Alexandria database"}, "ground_state": {"method": "r²SCAN", "program": "our DFT code", "energy_above_hull_meV_per_atom": 55, "magnetic_order": "none"}, "notes_on_the_results": {"notes": ["The remaining notes are on the crystal's structure and ground state.", "The crystal lies 55 meV per atom above another structure of this formula, one from our own calculations in space group P2_1/c."]}, "run_times": {"this_property": ["Our DFT code, r²SCAN single point with Bader charges (8 atoms, 360 k-points): 19 s on 16 vCPUs (Intel Xeon)."]}}